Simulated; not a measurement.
{"formula": "Gd4N2Se2S", "space_group": "C2/m", "property": "band gap", "method": {"name": "HSE06, without phonons or spin–orbit coupling", "program": "dft", "known_error": "In our tests on 150 semiconductors to which it gave 1 to 4 eV, HSE06 missed the measured gap by 0.3 eV on average, and was up to about 1 eV too narrow in ionic ones."}, "notes": ["HSE06's band edges were sought on its k-mesh, at points where the ground state's bands lie at or near their edges, and where its own levels pointed to a narrower gap. So a place that symmetry doesn't fix is usually taken from those bands, and is only rough.", "HSE06 with spin–orbit coupling isn't set up here for magnets.", "Coordinates of k are in the reciprocal axes of the conventional cell.", "The remaining notes are on the crystal's structure and ground state.", "r²SCAN can choose the wrong magnetic order, or give one to a crystal that really has none."], "structure": {"cell": {"a": 13.396, "b": 3.95, "c": 10.244, "beta": 130.36}, "sites": [["Gd", "4i", 0.2451, 0, 0.3578], ["Gd", "4i", 0.4415, 0, 0.1421], ["N", "4i", 0.3512, 0, 0.6408], ["Se", "4i", 0.1613, 0, 0.7697], ["S", "2a", 0, 0, 0]], "relaxed_in": "r²SCAN", "starting_structure": "a calculated one, made by putting other elements into a structure from the Materials Project or the Crystallography Open Database and relaxing it with the learned potential PET-OMat"}, "values": {"band_gap_eV": 2.27, "gap_type": "indirect", "valence_top_at": "zone-boundary point k = (1, 0, −0.5)", "conduction_bottom_at": "near k = (0.81, 0, 0.08)", "least_direct_gap_eV": 2.31, "least_direct_gap_at": "zone-boundary point k = (1, 0, −0.5)", "band_gap_with_spin_orbit_eV": null}, "ground_state": {"method": "r²SCAN", "program": "dft", "energy_above_hull_meV_per_atom": 0, "band_gap_eV": 1.69, "magnetic_order": "antiferromagnetic"}, "run_times": {"this_property": ["HSE06 single point with band energies (9 atoms, 40 k-points, bands at 5 k-points, spin-polarised): 61 s on 16 vCPUs (Intel Xeon)."]}}